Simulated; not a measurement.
{"series": "On amorphous AlOF, a reagent hands one CH₃ to one Al atom, and leaves with one of the surface's halogen atoms", "what_changes": "the reagent", "about": "These values are gathered from the members' own records, and the series may have further members that aren't given here. A pair of members is compared in the methods that have both. The methods disagree on it if two put it in opposite orders, each by more than any stated margin, and it's otherwise too close to tell if one is within that margin. Signs are counted likewise. A percentage is null where the mean size is within the margin. Agreement between methods doesn't show that they're right.", "quantities": [{"quantity": "the barrier from the lowest earlier minimum on the surface to the saddle, in eV", "methods_and_checks": ["A model of a step in thermal atomic layer etching. Materials and reagents are varied systematically, so this pair needn't be a known or workable etch. A star marks what is bound to the surface. Each gas is the one written molecule, though some would condense or form dimers, as those of Al and Ga do strongly. Plane-wave PAW DFT on slabs in the DFT code, with no zero-point terms. A learned potential proposed the structures, r²SCAN+rVV10 converged them, and any other method is a single point on those. This sort missed our check against the temperatures at which chlorosilanes begin to exchange Cl for F on fluoride powders, which tests only an order. Over 14 cases, the path's highest point over the free reagent in r²SCAN+rVV10 put 16 of 22 like pairs (73%) in the measured order, where the mark was 75% and chance gives 50%. No other reagent or sort of surface was tested. Si(CH₃)₄, which doesn't react, lay above SiCl₄ on 5 of the 5 fluorides that have both values, where the mark was 5 of 6. No single step's measured barrier was found. RPBE has no dispersion term, so can put a state that dispersion binds, as it does a large adsorbed molecule, far too high. The methods' agreement is therefore also counted without it. A search with twice the effort and another seed led DFT to a highest saddle or a product over 0.1 eV lower in 8 of 28 repeated cases (by up to 1.19 eV), and to another sort of outcome in 3. On bare oxides alone, it found a lower one in 4 of 7. "], "members": [{"member": "Al(CH₃)₃", "note": "F* + Al(CH₃)₃ → CH₃* + AlF(CH₃)₂. Al goes to a bridging F of the same Al atom. No path was found."}, {"member": "AlCl(CH₃)₂", "note": "F* + AlCl(CH₃)₂ → CH₃* + AlFCl(CH₃). Al goes to a terminal F of the same Al atom. The Al–F bond is already made at the path's start, and its forming may have a barrier. In r²SCAN+rVV10 this path's own products lie 0.1 eV above the saddle. No path was converged up to one of its minima, so a higher saddle may lie there. In r²SCAN+rVV10 another proposed path, which wasn't followed, has a saddle 0.8 eV lower. Its starting surface lies 0.2 eV above its lowest form. Its own record lists a doubt. It counts from the gas bound at another site.", "r²SCAN+rVV10": 2.41, "HSE06-D3(BJ)": 2.43, "rev-vdW-DF2": 2.56, "RPBE": 3.27, "ωB97M-V": 2.4}, {"member": "B(CH₃)₃", "note": "F* + B(CH₃)₃ → CH₃* + BF(CH₃)₂. B goes to a terminal F that isn't bonded to that Al atom. Its starting surface lies 0.2 eV above its lowest form. Its own record lists a doubt.", "r²SCAN+rVV10": 1.49, "HSE06-D3(BJ)": 1.49, "rev-vdW-DF2": 1.45, "RPBE": 1.63, "ωB97M-V": 1.54}, {"member": "Ga(CH₃)₃", "note": "No reliable value was found."}, {"member": "In(CH₃)₃", "note": "F* + In(CH₃)₃ → CH₃* + InF(CH₃)₂. In goes to a terminal F that isn't bonded to that Al atom. The path rises with no saddle."}, {"member": "Si(CH₃)₄", "note": "F* + Si(CH₃)₄ → CH₃* + SiF(CH₃)₃. Si goes to a bridging F of the same Al atom. Once the gas had left, the ligand moved to another atom. Its starting surface lies 0.2 eV above its lowest form. Its own record lists a doubt.", "r²SCAN+rVV10": 2.04, "HSE06-D3(BJ)": 2.11, "rev-vdW-DF2": 1.98, "RPBE": 2.3, "ωB97M-V": 1.98}, {"member": "Zn(CH₃)₂", "note": "F* + Zn(CH₃)₂ → CH₃* + ZnF(CH₃). Zn goes to a terminal F of the same Al atom. The Zn–F bond is already made at the path's start, and its forming may have a barrier. In r²SCAN+rVV10 this path's own products lie 0.8 eV above the saddle. DFT also followed a path whose top lies 0.37 eV lower. No path was converged up to one of its minima, so a higher saddle may lie there. In r²SCAN+rVV10 another proposed path, which wasn't followed, has a saddle 0.3 eV lower. Its starting surface lies 0.2 eV above its lowest form. Its own record lists a doubt. It counts from the gas bound at another site.", "r²SCAN+rVV10": 1.34, "HSE06-D3(BJ)": 1.36, "rev-vdW-DF2": 1.43, "RPBE": 1.71, "ωB97M-V": 1.33}], "agreement": {"margin": 0.03, "all methods but RPBE": {"on_each_member's_sign": {"agree": 4, "disagree": 0}, "on_each_pair's_order": {"agree": 5, "disagree": 0, "too_close_to_tell": 1}}, "all methods": {"on_each_member's_sign": {"agree": 4, "disagree": 0}, "on_each_pair's_order": {"agree": 5, "disagree": 1}}, "HSE06-D3(BJ) against r²SCAN+rVV10": {"on_each_member's_sign": {"agree": 4, "disagree": 0}, "on_each_pair's_order": {"agree": 6, "disagree": 0}, "mean_difference": 0.0275, "mean_absolute_difference_as_percent_of_the_mean_size": 1.5, "mean_absolute_difference_in_changes_between_members_as_percent_of_their_mean_size": 5.6}, "rev-vdW-DF2 against r²SCAN+rVV10": {"on_each_member's_sign": {"agree": 4, "disagree": 0}, "on_each_pair's_order": {"agree": 5, "disagree": 0, "too_close_to_tell": 1}, "mean_difference": 0.035, "mean_absolute_difference_as_percent_of_the_mean_size": 4.7, "mean_absolute_difference_in_changes_between_members_as_percent_of_their_mean_size": 20.2}, "ωB97M-V against r²SCAN+rVV10": {"on_each_member's_sign": {"agree": 4, "disagree": 0}, "on_each_pair's_order": {"agree": 6, "disagree": 0}, "mean_difference": -0.0075, "mean_absolute_difference_as_percent_of_the_mean_size": 1.8, "mean_absolute_difference_in_changes_between_members_as_percent_of_their_mean_size": 8.8}, "RPBE against r²SCAN+rVV10": {"on_each_member's_sign": {"agree": 4, "disagree": 0}, "on_each_pair's_order": {"agree": 5, "disagree": 1}, "mean_difference": 0.407, "mean_absolute_difference_as_percent_of_the_mean_size": 22.4, "mean_absolute_difference_in_changes_between_members_as_percent_of_their_mean_size": 60.4}}}, {"quantity": "the largest rise on the whole way from the reactants to the products, any desorption included, in eV", "methods_and_checks": ["A model of a step in thermal atomic layer etching. Materials and reagents are varied systematically, so this pair needn't be a known or workable etch. A star marks what is bound to the surface. Each gas is the one written molecule, though some would condense or form dimers, as those of Al and Ga do strongly. Plane-wave PAW DFT on slabs in the DFT code, with no zero-point terms. A learned potential proposed the structures, r²SCAN+rVV10 converged them, and any other method is a single point on those. This sort missed our check against the temperatures at which chlorosilanes begin to exchange Cl for F on fluoride powders, which tests only an order. Over 14 cases, the path's highest point over the free reagent in r²SCAN+rVV10 put 16 of 22 like pairs (73%) in the measured order, where the mark was 75% and chance gives 50%. No other reagent or sort of surface was tested. Si(CH₃)₄, which doesn't react, lay above SiCl₄ on 5 of the 5 fluorides that have both values, where the mark was 5 of 6. No single step's measured barrier was found. RPBE has no dispersion term, so can put a state that dispersion binds, as it does a large adsorbed molecule, far too high. The methods' agreement is therefore also counted without it. A search with twice the effort and another seed led DFT to a highest saddle or a product over 0.1 eV lower in 8 of 28 repeated cases (by up to 1.19 eV), and to another sort of outcome in 3. On bare oxides alone, it found a lower one in 4 of 7. "], "members": [{"member": "Al(CH₃)₃", "note": "F* + Al(CH₃)₃ → CH₃* + AlF(CH₃)₂. Al goes to a bridging F of the same Al atom. No path was found."}, {"member": "AlCl(CH₃)₂", "note": "F* + AlCl(CH₃)₂ → CH₃* + AlFCl(CH₃). Al goes to a terminal F of the same Al atom. The Al–F bond is already made at the path's start, and its forming may have a barrier. In r²SCAN+rVV10 this path's own products lie 0.1 eV above the saddle. No path was converged up to one of its minima, so a higher saddle may lie there. In r²SCAN+rVV10 another proposed path, which wasn't followed, has a saddle 0.8 eV lower. Its starting surface lies 0.2 eV above its lowest form. In r²SCAN+rVV10 it is the leaving molecule's desorption (with any later settling of the surface), after the exchange, from the most strongly bound state that was found, into which no path was calculated. Along the path alone it's 2.54 eV. It runs up to products 0.4 eV above their lowest form. Its own record lists a doubt.", "r²SCAN+rVV10": 2.68, "HSE06-D3(BJ)": 2.6, "rev-vdW-DF2": 2.56, "RPBE": 3.27, "ωB97M-V": 2.63}, {"member": "B(CH₃)₃", "note": "F* + B(CH₃)₃ → CH₃* + BF(CH₃)₂. B goes to a terminal F that isn't bonded to that Al atom. A rearrangement probably hides the desorption's cost, so it may be far too low. Its starting surface lies 0.2 eV above its lowest form. Its own record lists a doubt.", "r²SCAN+rVV10": 1.49, "HSE06-D3(BJ)": 1.49, "rev-vdW-DF2": 1.45, "RPBE": 2.18, "ωB97M-V": 1.54}, {"member": "Ga(CH₃)₃", "note": "F* + Ga(CH₃)₃ → CH₃* + GaF(CH₃)₂. Ga goes to a bridging F of the same Al atom. The barrier counts from a state in which one of the gas's ligands is also bonded to another metal atom than the reacting one, and so includes its release from there. In r²SCAN+rVV10 this path's own products lie 1.0 eV above the saddle. No path was converged up to one of its minima, so a higher saddle may lie there. Once the gas had left, the ligand moved to another atom. Its starting surface lies 0.2 eV above its lowest form. In r²SCAN+rVV10 it is the leaving molecule's desorption (with any later settling of the surface), after the exchange, from the most strongly bound state that a separate search found, into which no path was calculated. Along the path alone it's 2.04 eV. It runs up to products 0.4 eV above their lowest form. Its own record lists a doubt.", "r²SCAN+rVV10": 2.54, "HSE06-D3(BJ)": 2.36, "rev-vdW-DF2": 2.34, "RPBE": 1.62, "ωB97M-V": 2.51}, {"member": "In(CH₃)₃", "note": "F* + In(CH₃)₃ → CH₃* + InF(CH₃)₂. In goes to a terminal F that isn't bonded to that Al atom. Its starting surface lies 0.2 eV above its lowest form. In r²SCAN+rVV10 it is the leaving molecule's desorption (with any later settling of the surface), after the exchange, from the most strongly bound state that a separate search found, into which no path was calculated. Along the path alone it's 2.54 eV. It runs up to products 0.4 eV above their lowest form. No saddle was found on its path. Its own record lists a doubt.", "r²SCAN+rVV10": 2.99, "HSE06-D3(BJ)": 2.92, "rev-vdW-DF2": 2.79, "RPBE": 2.18, "ωB97M-V": 2.96}, {"member": "Si(CH₃)₄", "note": "F* + Si(CH₃)₄ → CH₃* + SiF(CH₃)₃. Si goes to a bridging F of the same Al atom. Once the gas had left, the ligand moved to another atom. Its starting surface lies 0.2 eV above its lowest form. Its own record lists a doubt.", "r²SCAN+rVV10": 2.04, "HSE06-D3(BJ)": 2.11, "rev-vdW-DF2": 1.98, "RPBE": 2.64, "ωB97M-V": 1.98}, {"member": "Zn(CH₃)₂", "note": "F* + Zn(CH₃)₂ → CH₃* + ZnF(CH₃). Zn goes to a terminal F of the same Al atom. The Zn–F bond is already made at the path's start, and its forming may have a barrier. In r²SCAN+rVV10 this path's own products lie 0.8 eV above the saddle. DFT also followed a path whose top lies 0.37 eV lower. No path was converged up to one of its minima, so a higher saddle may lie there. In r²SCAN+rVV10 another proposed path, which wasn't followed, has a saddle 0.3 eV lower. Its starting surface lies 0.2 eV above its lowest form. In r²SCAN+rVV10 it is the leaving molecule's desorption (with any later settling of the surface), after the exchange, from the most strongly bound state that was found, into which no path was calculated. Along the path alone it's 2.14 eV. It runs up to products 0.4 eV above their lowest form. Its own record lists a doubt.", "r²SCAN+rVV10": 2.46, "HSE06-D3(BJ)": 2.33, "rev-vdW-DF2": 2.29, "RPBE": 1.91, "ωB97M-V": 2.43}], "agreement": {"margin": 0.03, "all methods but RPBE": {"on_each_member's_sign": {"agree": 6, "disagree": 0}, "on_each_pair's_order": {"agree": 14, "disagree": 0, "too_close_to_tell": 1}}, "all methods": {"on_each_member's_sign": {"agree": 6, "disagree": 0}, "on_each_pair's_order": {"agree": 7, "disagree": 7, "too_close_to_tell": 1}}, "HSE06-D3(BJ) against r²SCAN+rVV10": {"on_each_member's_sign": {"agree": 6, "disagree": 0}, "on_each_pair's_order": {"agree": 14, "disagree": 0, "too_close_to_tell": 1}, "mean_difference": -0.065, "mean_absolute_difference_as_percent_of_the_mean_size": 3.7, "mean_absolute_difference_in_changes_between_members_as_percent_of_their_mean_size": 17.4}, "rev-vdW-DF2 against r²SCAN+rVV10": {"on_each_member's_sign": {"agree": 6, "disagree": 0}, "on_each_pair's_order": {"agree": 15, "disagree": 0}, "mean_difference": -0.132, "mean_absolute_difference_as_percent_of_the_mean_size": 5.6, "mean_absolute_difference_in_changes_between_members_as_percent_of_their_mean_size": 13.4}, "ωB97M-V against r²SCAN+rVV10": {"on_each_member's_sign": {"agree": 6, "disagree": 0}, "on_each_pair's_order": {"agree": 15, "disagree": 0}, "mean_difference": -0.025, "mean_absolute_difference_as_percent_of_the_mean_size": 1.8, "mean_absolute_difference_in_changes_between_members_as_percent_of_their_mean_size": 6.4}, "RPBE against r²SCAN+rVV10": {"on_each_member's_sign": {"agree": 6, "disagree": 0}, "on_each_pair's_order": {"agree": 7, "disagree": 7, "too_close_to_tell": 1}, "mean_difference": -0.0667, "mean_absolute_difference_as_percent_of_the_mean_size": 29.3, "mean_absolute_difference_in_changes_between_members_as_percent_of_their_mean_size": 141.3}}}, {"quantity": "the saddle's energy from the gas, in eV", "methods_and_checks": ["A model of a step in thermal atomic layer etching. Materials and reagents are varied systematically, so this pair needn't be a known or workable etch. A star marks what is bound to the surface. Each gas is the one written molecule, though some would condense or form dimers, as those of Al and Ga do strongly. Plane-wave PAW DFT on slabs in the DFT code, with no zero-point terms. A learned potential proposed the structures, r²SCAN+rVV10 converged them, and any other method is a single point on those. This sort missed our check against the temperatures at which chlorosilanes begin to exchange Cl for F on fluoride powders, which tests only an order. Over 14 cases, the path's highest point over the free reagent in r²SCAN+rVV10 put 16 of 22 like pairs (73%) in the measured order, where the mark was 75% and chance gives 50%. No other reagent or sort of surface was tested. Si(CH₃)₄, which doesn't react, lay above SiCl₄ on 5 of the 5 fluorides that have both values, where the mark was 5 of 6. No single step's measured barrier was found. RPBE has no dispersion term, so can put a state that dispersion binds, as it does a large adsorbed molecule, far too high. The methods' agreement is therefore also counted without it. A search with twice the effort and another seed led DFT to a highest saddle or a product over 0.1 eV lower in 8 of 28 repeated cases (by up to 1.19 eV), and to another sort of outcome in 3. On bare oxides alone, it found a lower one in 4 of 7. "], "members": [{"member": "Al(CH₃)₃", "note": "F* + Al(CH₃)₃ → CH₃* + AlF(CH₃)₂. Al goes to a bridging F of the same Al atom. No path was found."}, {"member": "AlCl(CH₃)₂", "note": "F* + AlCl(CH₃)₂ → CH₃* + AlFCl(CH₃). Al goes to a terminal F of the same Al atom. The Al–F bond is already made at the path's start, and its forming may have a barrier. In r²SCAN+rVV10 this path's own products lie 0.1 eV above the saddle. No path was converged up to one of its minima, so a higher saddle may lie there. In r²SCAN+rVV10 another proposed path, which wasn't followed, has a saddle 0.8 eV lower. Its starting surface lies 0.2 eV above its lowest form. Its own record lists a doubt.", "r²SCAN+rVV10": 0.21, "HSE06-D3(BJ)": 0.25, "rev-vdW-DF2": 0.54, "RPBE": 1.97, "ωB97M-V": 0.23}, {"member": "B(CH₃)₃", "note": "F* + B(CH₃)₃ → CH₃* + BF(CH₃)₂. B goes to a terminal F that isn't bonded to that Al atom. Its starting surface lies 0.2 eV above its lowest form. Its own record lists a doubt.", "r²SCAN+rVV10": 0.99, "HSE06-D3(BJ)": 1.04, "rev-vdW-DF2": 1.15, "RPBE": 2.18, "ωB97M-V": 1.04}, {"member": "Ga(CH₃)₃", "note": "No reliable value was found."}, {"member": "In(CH₃)₃", "note": "F* + In(CH₃)₃ → CH₃* + InF(CH₃)₂. In goes to a terminal F that isn't bonded to that Al atom. The path rises with no saddle."}, {"member": "Si(CH₃)₄", "note": "F* + Si(CH₃)₄ → CH₃* + SiF(CH₃)₃. Si goes to a bridging F of the same Al atom. Once the gas had left, the ligand moved to another atom. Its starting surface lies 0.2 eV above its lowest form. Its own record lists a doubt.", "r²SCAN+rVV10": 1.42, "HSE06-D3(BJ)": 1.42, "rev-vdW-DF2": 1.5, "RPBE": 2.64, "ωB97M-V": 1.36}, {"member": "Zn(CH₃)₂", "note": "F* + Zn(CH₃)₂ → CH₃* + ZnF(CH₃). Zn goes to a terminal F of the same Al atom. The Zn–F bond is already made at the path's start, and its forming may have a barrier. In r²SCAN+rVV10 this path's own products lie 0.8 eV above the saddle. DFT also followed a path whose top lies 0.37 eV lower. No path was converged up to one of its minima, so a higher saddle may lie there. In r²SCAN+rVV10 another proposed path, which wasn't followed, has a saddle 0.3 eV lower. Its starting surface lies 0.2 eV above its lowest form. Its own record lists a doubt.", "r²SCAN+rVV10": 0.38, "HSE06-D3(BJ)": 0.42, "rev-vdW-DF2": 0.73, "RPBE": 1.72, "ωB97M-V": 0.43}], "agreement": {"margin": 0.03, "all methods but RPBE": {"on_each_member's_sign": {"agree": 4, "disagree": 0}, "on_each_pair's_order": {"agree": 6, "disagree": 0}}, "all methods": {"on_each_member's_sign": {"agree": 4, "disagree": 0}, "on_each_pair's_order": {"agree": 5, "disagree": 1}}, "HSE06-D3(BJ) against r²SCAN+rVV10": {"on_each_member's_sign": {"agree": 4, "disagree": 0}, "on_each_pair's_order": {"agree": 6, "disagree": 0}, "mean_difference": 0.0325, "mean_absolute_difference_as_percent_of_the_mean_size": 4.3, "mean_absolute_difference_in_changes_between_members_as_percent_of_their_mean_size": 3.5}, "rev-vdW-DF2 against r²SCAN+rVV10": {"on_each_member's_sign": {"agree": 4, "disagree": 0}, "on_each_pair's_order": {"agree": 6, "disagree": 0}, "mean_difference": 0.23, "mean_absolute_difference_as_percent_of_the_mean_size": 30.7, "mean_absolute_difference_in_changes_between_members_as_percent_of_their_mean_size": 23.1}, "ωB97M-V against r²SCAN+rVV10": {"on_each_member's_sign": {"agree": 4, "disagree": 0}, "on_each_pair's_order": {"agree": 6, "disagree": 0}, "mean_difference": 0.015, "mean_absolute_difference_as_percent_of_the_mean_size": 6.0, "mean_absolute_difference_in_changes_between_members_as_percent_of_their_mean_size": 8.5}, "RPBE against r²SCAN+rVV10": {"on_each_member's_sign": {"agree": 4, "disagree": 0}, "on_each_pair's_order": {"agree": 5, "disagree": 1}, "mean_difference": 1.38, "mean_absolute_difference_as_percent_of_the_mean_size": 183.7, "mean_absolute_difference_in_changes_between_members_as_percent_of_their_mean_size": 43.2}}}, {"quantity": "the adsorption energy, in eV", "methods_and_checks": ["A model of a step in thermal atomic layer etching. Materials and reagents are varied systematically, so this pair needn't be a known or workable etch. A star marks what is bound to the surface. Each gas is the one written molecule, though some would condense or form dimers, as those of Al and Ga do strongly. Plane-wave PAW DFT on slabs in the DFT code, with no zero-point terms. A learned potential proposed the structures, r²SCAN+rVV10 converged them, and any other method is a single point on those. This sort missed our check against the temperatures at which chlorosilanes begin to exchange Cl for F on fluoride powders, which tests only an order. Over 14 cases, the path's highest point over the free reagent in r²SCAN+rVV10 put 16 of 22 like pairs (73%) in the measured order, where the mark was 75% and chance gives 50%. No other reagent or sort of surface was tested. Si(CH₃)₄, which doesn't react, lay above SiCl₄ on 5 of the 5 fluorides that have both values, where the mark was 5 of 6. No single step's measured barrier was found. RPBE has no dispersion term, so can put a state that dispersion binds, as it does a large adsorbed molecule, far too high. The methods' agreement is therefore also counted without it. A search with twice the effort and another seed led DFT to a highest saddle or a product over 0.1 eV lower in 8 of 28 repeated cases (by up to 1.19 eV), and to another sort of outcome in 3. On bare oxides alone, it found a lower one in 4 of 7. "], "members": [{"member": "Al(CH₃)₃", "note": "No reliable value was found."}, {"member": "AlCl(CH₃)₂", "note": "F* + AlCl(CH₃)₂ → CH₃* + AlFCl(CH₃). The gas is bound as an adduct, by its Al to the surface's F. Its starting surface lies 0.2 eV above its lowest form. Its own record lists a doubt.", "r²SCAN+rVV10": -2.2, "HSE06-D3(BJ)": -2.18, "rev-vdW-DF2": -2.02, "RPBE": -1.3, "ωB97M-V": -2.17}, {"member": "B(CH₃)₃", "note": "F* + B(CH₃)₃ → CH₃* + BF(CH₃)₂. Its starting surface lies 0.2 eV above its lowest form. Its own record lists a doubt.", "r²SCAN+rVV10": -0.5, "HSE06-D3(BJ)": -0.45, "rev-vdW-DF2": -0.3, "RPBE": 0.55, "ωB97M-V": -0.5}, {"member": "Ga(CH₃)₃", "note": "No reliable value was found."}, {"member": "In(CH₃)₃", "note": "F* + In(CH₃)₃ → CH₃* + InF(CH₃)₂. The gas is bound as an adduct, by its In to the surface's F. Its starting surface lies 0.2 eV above its lowest form. Its own record lists a doubt.", "r²SCAN+rVV10": -1.56, "HSE06-D3(BJ)": -1.53, "rev-vdW-DF2": -1.32, "RPBE": -0.36, "ωB97M-V": -1.42}, {"member": "Si(CH₃)₄", "note": "F* + Si(CH₃)₄ → CH₃* + SiF(CH₃)₃. Once the gas had left, the ligand moved to another atom. Its starting surface lies 0.2 eV above its lowest form. Its own record lists a doubt.", "r²SCAN+rVV10": -0.61, "HSE06-D3(BJ)": -0.7, "rev-vdW-DF2": -0.48, "RPBE": 0.34, "ωB97M-V": -0.62}, {"member": "Zn(CH₃)₂", "note": "F* + Zn(CH₃)₂ → CH₃* + ZnF(CH₃). Its starting surface lies 0.2 eV above its lowest form. Its own record lists a doubt.", "r²SCAN+rVV10": -0.96, "HSE06-D3(BJ)": -0.95, "rev-vdW-DF2": -0.7, "RPBE": 0.02, "ωB97M-V": -0.9}], "agreement": {"margin": 0.03, "all methods but RPBE": {"on_each_member's_sign": {"agree": 5, "disagree": 0}, "on_each_pair's_order": {"agree": 10, "disagree": 0}}, "all methods": {"on_each_member's_sign": {"agree": 2, "disagree": 2, "too_close_to_tell": 1}, "on_each_pair's_order": {"agree": 10, "disagree": 0}}, "HSE06-D3(BJ) against r²SCAN+rVV10": {"on_each_member's_sign": {"agree": 5, "disagree": 0}, "on_each_pair's_order": {"agree": 10, "disagree": 0}, "mean_difference": 0.004, "mean_absolute_difference_as_percent_of_the_mean_size": 3.4, "mean_absolute_difference_in_changes_between_members_as_percent_of_their_mean_size": 6.9}, "rev-vdW-DF2 against r²SCAN+rVV10": {"on_each_member's_sign": {"agree": 5, "disagree": 0}, "on_each_pair's_order": {"agree": 10, "disagree": 0}, "mean_difference": 0.202, "mean_absolute_difference_as_percent_of_the_mean_size": 17.3, "mean_absolute_difference_in_changes_between_members_as_percent_of_their_mean_size": 7.4}, "ωB97M-V against r²SCAN+rVV10": {"on_each_member's_sign": {"agree": 5, "disagree": 0}, "on_each_pair's_order": {"agree": 10, "disagree": 0}, "mean_difference": 0.044, "mean_absolute_difference_as_percent_of_the_mean_size": 4.1, "mean_absolute_difference_in_changes_between_members_as_percent_of_their_mean_size": 8.3}, "RPBE against r²SCAN+rVV10": {"on_each_member's_sign": {"agree": 2, "disagree": 2, "too_close_to_tell": 1}, "on_each_pair's_order": {"agree": 10, "disagree": 0}, "mean_difference": 1.02, "mean_absolute_difference_as_percent_of_the_mean_size": 87.1, "mean_absolute_difference_in_changes_between_members_as_percent_of_their_mean_size": 16.1}}}, {"quantity": "the reaction energy, in eV", "methods_and_checks": ["A model of a step in thermal atomic layer etching. Materials and reagents are varied systematically, so this pair needn't be a known or workable etch. A star marks what is bound to the surface. Each gas is the one written molecule, though some would condense or form dimers, as those of Al and Ga do strongly. Plane-wave PAW DFT on slabs in the DFT code, with no zero-point terms. A learned potential proposed the structures, r²SCAN+rVV10 converged them, and any other method is a single point on those. This sort missed our check against the temperatures at which chlorosilanes begin to exchange Cl for F on fluoride powders, which tests only an order. Over 14 cases, the path's highest point over the free reagent in r²SCAN+rVV10 put 16 of 22 like pairs (73%) in the measured order, where the mark was 75% and chance gives 50%. No other reagent or sort of surface was tested. Si(CH₃)₄, which doesn't react, lay above SiCl₄ on 5 of the 5 fluorides that have both values, where the mark was 5 of 6. No single step's measured barrier was found. RPBE has no dispersion term, so can put a state that dispersion binds, as it does a large adsorbed molecule, far too high. The methods' agreement is therefore also counted without it. A search with twice the effort and another seed led DFT to a highest saddle or a product over 0.1 eV lower in 8 of 28 repeated cases (by up to 1.19 eV), and to another sort of outcome in 3. On bare oxides alone, it found a lower one in 4 of 7. "], "members": [{"member": "Al(CH₃)₃", "note": "F* + Al(CH₃)₃ → CH₃* + AlF(CH₃)₂. The surfaces before and after are each in the lowest form that was found with the ligand on that atom, and not the path's own. Any moves count from a rebuilt surface, 0.21 eV below the prepared one in r²SCAN+rVV10, in which the Al atom has 4 F and 2 O as neighbours. An O and an F have also traded sites about 5 Å from that atom, which gives 0.05 eV of that gain. Its own record lists a doubt.", "r²SCAN+rVV10": -0.03, "rev-vdW-DF2": -0.1, "RPBE": 0.08, "HSE06-D3(BJ)": -0.09, "ωB97M-V": -0.09}, {"member": "AlCl(CH₃)₂", "note": "F* + AlCl(CH₃)₂ → CH₃* + AlFCl(CH₃). The surfaces before and after are each in the lowest form that was found with the ligand on that atom, and not the path's own. Any moves count from a rebuilt surface, 0.21 eV below the prepared one in r²SCAN+rVV10, in which the Al atom has 4 F and 2 O as neighbours. An O and an F have also traded sites about 5 Å from that atom, which gives 0.05 eV of that gain. Its own record lists a doubt.", "r²SCAN+rVV10": 0.13, "rev-vdW-DF2": 0.07, "RPBE": 0.24, "HSE06-D3(BJ)": 0.08, "ωB97M-V": 0.07}, {"member": "B(CH₃)₃", "note": "F* + B(CH₃)₃ → CH₃* + BF(CH₃)₂. The surfaces before and after are each in the lowest form that was found with the ligand on that atom, and not the path's own. Any moves count from a rebuilt surface, 0.21 eV below the prepared one in r²SCAN+rVV10, in which the Al atom has 4 F and 2 O as neighbours. An O and an F have also traded sites about 5 Å from that atom, which gives 0.05 eV of that gain. Its own record lists a doubt.", "r²SCAN+rVV10": 0.49, "rev-vdW-DF2": 0.43, "RPBE": 0.56, "HSE06-D3(BJ)": 0.4, "ωB97M-V": 0.42}, {"member": "Ga(CH₃)₃", "note": "F* + Ga(CH₃)₃ → CH₃* + GaF(CH₃)₂. The surfaces before and after are each in the lowest form that was found with the ligand on that atom, and not the path's own. Any moves count from a rebuilt surface, 0.21 eV below the prepared one in r²SCAN+rVV10, in which the Al atom has 4 F and 2 O as neighbours. An O and an F have also traded sites about 5 Å from that atom, which gives 0.05 eV of that gain. Its own record lists a doubt.", "r²SCAN+rVV10": 0.73, "rev-vdW-DF2": 0.64, "RPBE": 0.78, "HSE06-D3(BJ)": 0.67, "ωB97M-V": 0.7}, {"member": "In(CH₃)₃", "note": "F* + In(CH₃)₃ → CH₃* + InF(CH₃)₂. The surfaces before and after are each in the lowest form that was found with the ligand on that atom, and not the path's own. Any moves count from a rebuilt surface, 0.21 eV below the prepared one in r²SCAN+rVV10, in which the Al atom has 4 F and 2 O as neighbours. An O and an F have also traded sites about 5 Å from that atom, which gives 0.05 eV of that gain. Its own record lists a doubt.", "r²SCAN+rVV10": 0.76, "rev-vdW-DF2": 0.67, "RPBE": 0.81, "HSE06-D3(BJ)": 0.74, "ωB97M-V": 0.77}, {"member": "Si(CH₃)₄", "note": "F* + Si(CH₃)₄ → CH₃* + SiF(CH₃)₃. The surfaces before and after are each in the lowest form that was found with the ligand on that atom, and not the path's own. Any moves count from a rebuilt surface, 0.21 eV below the prepared one in r²SCAN+rVV10, in which the Al atom has 4 F and 2 O as neighbours. An O and an F have also traded sites about 5 Å from that atom, which gives 0.05 eV of that gain. Its own record lists a doubt.", "r²SCAN+rVV10": 0.44, "rev-vdW-DF2": 0.41, "RPBE": 0.56, "HSE06-D3(BJ)": 0.4, "ωB97M-V": 0.38}, {"member": "Zn(CH₃)₂", "note": "F* + Zn(CH₃)₂ → CH₃* + ZnF(CH₃). The surfaces before and after are each in the lowest form that was found with the ligand on that atom, and not the path's own. Any moves count from a rebuilt surface, 0.21 eV below the prepared one in r²SCAN+rVV10, in which the Al atom has 4 F and 2 O as neighbours. An O and an F have also traded sites about 5 Å from that atom, which gives 0.05 eV of that gain. Its own record lists a doubt.", "r²SCAN+rVV10": 0.96, "rev-vdW-DF2": 0.87, "RPBE": 1.01, "HSE06-D3(BJ)": 0.88, "ωB97M-V": 0.91}], "agreement": {"margin": 0.03, "all methods but RPBE": {"on_each_member's_sign": {"agree": 6, "disagree": 0, "too_close_to_tell": 1}, "on_each_pair's_order": {"agree": 19, "disagree": 0, "too_close_to_tell": 2}}, "all methods": {"on_each_member's_sign": {"agree": 6, "disagree": 1}, "on_each_pair's_order": {"agree": 19, "disagree": 0, "too_close_to_tell": 2}}, "rev-vdW-DF2 against r²SCAN+rVV10": {"on_each_member's_sign": {"agree": 6, "disagree": 0, "too_close_to_tell": 1}, "on_each_pair's_order": {"agree": 19, "disagree": 0, "too_close_to_tell": 2}, "mean_difference": -0.07, "mean_absolute_difference_as_percent_of_the_mean_size": 13.8, "mean_absolute_difference_in_changes_between_members_as_percent_of_their_mean_size": 6.0}, "HSE06-D3(BJ) against r²SCAN+rVV10": {"on_each_member's_sign": {"agree": 6, "disagree": 0, "too_close_to_tell": 1}, "on_each_pair's_order": {"agree": 19, "disagree": 0, "too_close_to_tell": 2}, "mean_difference": -0.0571, "mean_absolute_difference_as_percent_of_the_mean_size": 11.3, "mean_absolute_difference_in_changes_between_members_as_percent_of_their_mean_size": 6.6}, "ωB97M-V against r²SCAN+rVV10": {"on_each_member's_sign": {"agree": 6, "disagree": 0, "too_close_to_tell": 1}, "on_each_pair's_order": {"agree": 20, "disagree": 0, "too_close_to_tell": 1}, "mean_difference": -0.0457, "mean_absolute_difference_as_percent_of_the_mean_size": 9.6, "mean_absolute_difference_in_changes_between_members_as_percent_of_their_mean_size": 6.9}, "RPBE against r²SCAN+rVV10": {"on_each_member's_sign": {"agree": 6, "disagree": 0, "too_close_to_tell": 1}, "on_each_pair's_order": {"agree": 19, "disagree": 0, "too_close_to_tell": 2}, "mean_difference": 0.08, "mean_absolute_difference_as_percent_of_the_mean_size": 15.8, "mean_absolute_difference_in_changes_between_members_as_percent_of_their_mean_size": 8.6}}}]}